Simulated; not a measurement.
{"formula": "BaLaPt4Ge4", "space_group": "Pm", "property": "plasma frequency and Fermi velocity", "method": {"name": "r²SCAN", "program": "The DFT code and BoltzTraP2 26.3.1", "known_error": "In our tests on 28 metals, its plasma frequencies missed the measured ones by 13% in the median and were mostly too high, most of all in the magnets Fe and FeSn, at 1.7 and 2.6 times the measured."}, "notes": ["BoltzTraP2 interpolated the bands from 2090 irreducible k-points. The sums over the Fermi surface are at 300 K, without spin–orbit coupling. The plasma frequency is Drude's, unscreened. All electrons are taken to have one mean free path λ, which isn't calculated. Correlations that make electrons heavier are left out."], "values": {"plasma_frequency_eV": 4.23, "rms_fermi_velocity_1e5_m_per_s": 5.37, "resistivity_times_mean_free_path_1e-16_ohm_m2": 15.5, "lowest_plasma_frequency_eV": 2.3, "highest_plasma_frequency_eV": 5.09, "resistivity_times_mean_free_path_along_best_axis_1e-16_ohm_m2": 10.9, "resistivity_times_mean_free_path_along_worst_axis_1e-16_ohm_m2": 52.3}, "structure": {"cell": {"a": 4.513, "b": 4.481, "c": 10.012, "beta": 90.65}, "sites": [["Ba", "1a", 0, 0, 0], ["La", "1b", 0.5025, 0.5, 0.4909], ["Pt", "1a", 0.0086, 0, 0.373], ["Pt", "1a", 0.5396, 0, 0.741], ["Pt", "1b", 0.4971, 0.5, 0.1336], ["Pt", "1b", 0.9627, 0.5, 0.7354], ["Ge", "1a", 0.0323, 0, 0.6223], ["Ge", "1a", 0.5063, 0, 0.2524], ["Ge", "1b", 0.4768, 0.5, 0.8631], ["Ge", "1b", 0.9992, 0.5, 0.2512]], "relaxed_in": "r²SCAN", "starting_structure": "a calculated one, made by putting other elements into a structure from the Materials Project or the Crystallography Open Database and relaxing it with the learned potential PET-OMat"}, "ground_state": {"method": "r²SCAN", "program": "dft", "energy_above_hull_meV_per_atom": 31, "magnetic_order": "none"}, "notes_on_the_results": {"notes": ["The plasma frequency is 5.09 eV along b, 4.74 along a and 2.30 along c, with a root mean square of 4.23. On their own k-mesh, these sums have 0.48 states per eV and atom at the Fermi level.", "The resistivity times λ is 10.9 × 10⁻¹⁶ Ω m² along b, 12.1 along a and 52.3 along c, with a harmonic mean of 15.5."]}, "run_times": {"this_property": ["r²SCAN single point with band energies, 8 runs (10 atoms, 216 k-points): from 20 s (bands at 105 k-points) to 64 s (bands at 1,045 k-points) on 16 vCPUs (AMD EPYC), summing to 5.3 min.", "BoltzTraP2, band interpolation and Boltzmann transport, 4 runs (10 atoms, 7 bands): from 7 s (105 irreducible k-points) to 41 s (2,090 irreducible k-points) on 4 vCPUs (AMD EPYC), summing to 66 s.", "Together these used 89 vCPU-minutes."]}}